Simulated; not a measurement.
{"formula": "CoPd3", "space_group": "Pm-3m", "property": "magnetocrystalline anisotropy and orbital moments", "method": {"name": "r²SCAN with spin–orbit coupling, by second variation with a local stand-in for r²SCAN's exchange–correlation kernel in the spins' response", "program": "dft", "known_error": "We haven't tested its orbital moments against measurements."}, "notes": ["Orbital moments are means over a site's atoms, within atomic spheres, in second variation, and positive where parallel to the atom's spin.", "The finest k-mesh has 686 points, with 44 empty bands and a smearing of 0.1 eV.", "The remaining notes are on the crystal's structure and ground state.", "r²SCAN puts the magnetic metals Cr, Fe and Co too low in energy beside many of their compounds, so one that has been made can seem unstable, most of all where that element is among its competing phases.", "r²SCAN can give a metal moments that are too large, or that the real one lacks, and can choose the wrong order."], "caution": "The crystal's structure or ground state is in some doubt; see the notes after the results.", "values": {"anisotropy_constant_MJ_per_m3": null, "spin_magnetisation_T": 0.62, "orbital_moments_μB": {"spins along a": {"Co": 0.089, "Pd": 0.029}}}, "measured": ["Measured on CoPd3 (alloy, Fm-3m): saturation moment per atom 0.85 μB (magnetic induction).", "Measured on CoPd3 (phase not stated): saturation moment per atom 0.84 μB."], "structure": {"cell": {"a": 3.847}, "sites": [["Co", "1a", 0, 0, 0], ["Pd", "3c", 0, 0.5, 0.5]], "relaxed_in": "r²SCAN", "starting_structure": "a calculated one from the Materials Project"}, "ground_state": {"method": "r²SCAN", "program": "dft", "energy_above_hull_meV_per_atom": 30, "magnetic_order": "ferromagnetic"}, "notes_on_the_results": {"notes": ["Spin–orbit coupling is added to the collinear state by second variation. In r²SCAN the spin moments within atomic spheres are Co 2.26, Pd 0.30 μB.", "The crystal and its order are cubic, so to second order in the coupling no direction is favoured. The fourth-order constant that is left isn't calculated. In a metal it is usually some hundredths of a MJ/m³, but can be much more where an atom has a large orbital moment.", "The remaining notes are on the crystal's structure and ground state.", "Another structure of this formula, one from Alexandria in space group P4/mmm, lies 25 meV per atom below the crystal."]}, "run_times": {"this_property": ["r²SCAN single point with force-theorem magnetic anisotropy (4 atoms, 686 k-points, spin-polarised): 24 s on 4 vCPUs (AMD EPYC)."]}}